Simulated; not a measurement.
{"fragment": "NH2", "formula": "H2N", "covered_by": "F*, 10 in the cell, or 9.7 a nm²", "face": "Ir(111)", "about": "Part of a network of reactions for the thermal atomic layer deposition of Ir on itself. The slab was cut from the crystal at rev-vdW-DF2's lattice (a = 3.859 Å), and is 11.1 Å thick, with its lowest 67% of atoms held. In rev-vdW-DF2's tests of this slab with Cl, CO and an adatom, a finer k-mesh than the energies' moved an energy of adsorption by up to 0.02 eV (1.0%), a wider cell (where the site was the same) by 0.05 eV (2.3%), and more held layers by 0.06 eV (2.9%), where the percentages are of those energies' mean size.", "method": "Plane-wave PAW DFT in our DFT code. rev-vdW-DF2 made the structures and vibrations, from starts that learned potentials proposed, and r²SCAN+rVV10, optB88-vdW and RPBE are single points on those structures. optB88-vdW is close kin to rev-vdW-DF2, so their agreement shows little. RPBE has no dispersion, so it binds large fragments too weakly, to the slab and to each other. A star marks what is adsorbed. Energies are electronic, with no zero-point energy unless they say so. PET-MAD ran with D3 dispersion. The slab is Ir96, with its lowest 64 atoms held, in a cell of 1.03 nm² by 27.5 Å, with a dipole correction. Its k-mesh is 2×2 shifted for structures and 3×3 shifted for energies, which are extrapolated from a Gaussian smearing of 0.2 eV. Each energy had a search for lower electronic states. rev-vdW-DF2's also tested for a magnet, and the other methods have spin only where it found one. In a bond or a structure the slab's atoms are marked (s) and the layer's (l), and z is from the slab's highest atom under the layer alone. Atoms count as bonded within 1.22 times the sum of their covalent radii plus 0.1 Å, and hollows of different stacking aren't told apart. Wavenumbers are with the slab held still, so by the reduced mass the stretch of a bond to one of its atoms is too low, by up to about half where that atom is much the lighter. The layer is held still too, so the stretch of a heavy atom's bond to one of its light atoms can be several times too low. The layer's copies are spectators, and whatever the equation names is added to them. Every structure has that same count, which stay whole on the slab but are arranged anew, and its energy is taken against the layer alone, as its own search arranged it, which needn't be the lowest way. What is added can squeeze the spectators into the rest of a small cell, which can cost more than on a wide face at this coverage. Only a metal atom that is added, bare or in a complex, may bond to spectators, and not if one of its ligands is their like. Any other bond to one counts as another species, and so as another step. Whether such a layer would form, or last at a process's temperature, isn't tested here.", "the_layer_alone_in_rev-vdW-DF2": {"copies_by_their_bonds": {"F to 1 Ir": 10}}, "known_errors": ["Against 9 binding energies of H, O and small molecules on Ru, Rh and Ir, derived from measurements, the mean absolute error was 0.33 eV (29% of the mean size) in rev-vdW-DF2, 0.49 (43%) in r²SCAN+rVV10, 0.33 (29%) in optB88-vdW and 0.29 (25%) in RPBE. In rev-vdW-DF2, all of them were too strong. RPBE's error is mostly that of NH₃ and two alkanes, which it binds too weakly or not at all. In rev-vdW-DF2, 7 differences between them of over 0.2 eV (0.61 on average) were 25% off, and 100% had the right sign. So rev-vdW-DF2 missed our pass mark (0.2 eV and 25%, with differences under 50% off and 85% right in sign). Trends between faces are barely tested. No measured case had a halogen, a precursor or a large ligand, or was on Mo or a compound.", "That check is of clean faces. Among spectators only two values were checked, water's binding among O on Ru and CO's barrier to burning among O on Rh (with 0.44 of a layer, against the measured 0.5), and the mean absolute error was 0.18 eV (20% of the mean size) in rev-vdW-DF2, 0.33 (37%) in r²SCAN+rVV10, 0.18 (21%) in optB88-vdW and 0.27 (30%) in RPBE. These are too few for a pass.", "A lower arrangement may exist. A fragment that is no step's reactant has seldom had such a start.", "Of 161 random states and tops on covered faces, a search twice as long from another seed found one lower by over 0.1 eV for 29 (18%), by 1.12 eV at most, and only a higher one for 25. It found one for 1 of the 2 that had none.", "In 14 random cases with no spin in the narrower cells, VASP's r²SCAN+rVV10 gave the saddles' heights over their two ends within 0.008 eV of this program's on average (1.0% of their mean size), and 0.04 eV at worst."], "search": "The learned potential PET-MAD relaxed 56 starts, and then 32 changes to the lowest. Some were set aside, as it bonded to a spectator (2 starts). Another learned potential relaxed the lowest again. DFT relaxed 4 of the proposed structures.", "reaction": "NH3(g) → NH2* + 0.5 H2(g)", "its_energy_eV": {"covered": {"rev-vdW-DF2": -1.06, "r²SCAN+rVV10": -1.19, "optB88-vdW": -1.05, "RPBE": -0.36, "range": "0.83 eV, 91% of their mean size (0.14 eV without RPBE)", "signs": "agree"}, "clean": {"rev-vdW-DF2": -0.5, "r²SCAN+rVV10": -0.61, "optB88-vdW": -0.47, "RPBE": 0.08}}, "rise_from_the_clean_face_eV": {"rev-vdW-DF2": -0.56, "r²SCAN+rVV10": -0.58, "optB88-vdW": -0.58, "RPBE": -0.44, "range": "0.14 eV, 26% of their mean size (0.02 eV without RPBE)", "signs": "agree"}, "in_rev-vdW-DF2": {"bonded": "N to 2 Ir", "bonded_on_the_clean_face": "N to 2 Ir", "bonds_to_the_slab_Å": {"N1–Ir(s)": [2.08, 2.09]}, "own_bonds_Å": {"N1–H2": 1.03, "N1–H3": 1.04}, "bader_charge_e": -0.07, "bader_charges_e": {"N1": -0.97, "H2": 0.42, "H3": 0.48}, "work_function_eV": {"the_layer_alone": 8.0, "with_it": 7.52}, "wavenumbers_cm-1": "314 329 537 781 819 899 1488 3125 3390", "to_the_nearest_spectators_Å": ["H3–F(l) 1.72", "H2–F(l) 2.88", "H3–F(l) 3.12"], "structure_Å": "N1 0.00 0.00 1.63; H2 0.06 0.83 2.24; H3 -0.01 -0.88 2.18; Ir(s) -1.35 0.00 0.03; Ir(s) 1.26 -0.04 -0.02; F(l) 0.01 -2.58 1.90; F(l) 2.56 2.23 1.89; F(l) -2.71 -2.41 1.89"}, "run_times": ["a search for a fragment's layers with the learned potential PET-MAD (118 atoms): 2,085 s on 16 vCPUs (AMD EPYC).", "anneals by molecular dynamics, and relaxations with a learned potential, and not DFT (106 atoms): 127 s on one shared H100.", "relaxations with a learned potential, and not DFT, 2 runs (106 to 109 atoms): 1 s each on one shared H100.", "rev-vdW-DF2 relaxation of a slab in our DFT code, 8 runs (106 to 109 atoms): 62 to 309 s each on 16 vCPUs (AMD EPYC, Intel Xeon).", "rev-vdW-DF2 single point on a slab in our DFT code, with a search for lower electronic states, 3 runs (106 to 109 atoms): 51 to 1,564 s each on 16 vCPUs (AMD EPYC, Intel Xeon).", "a search for a fragment's poses with the learned potential PET-MAD (99 atoms): 102 s on 16 vCPUs (AMD EPYC).", "a search for a fragment's poses among spectators with the learned potential PET-MAD (109 atoms): 177 s on 16 vCPUs (AMD EPYC).", "r²SCAN+rVV10 single point on a slab in our DFT code, with a search for lower electronic states, 2 runs (106 to 109 atoms): 230 to 391 s each on 16 vCPUs (AMD EPYC).", "optB88-vdW single point on a slab in our DFT code, with a search for lower electronic states, 2 runs (106 to 109 atoms): 78 to 83 s each on 16 vCPUs (AMD EPYC).", "RPBE single point on a slab in our DFT code, with a search for lower electronic states, 2 runs (106 to 109 atoms): 55 to 188 s each on 16 vCPUs (AMD EPYC, Intel Xeon).", "rev-vdW-DF2 force constants of an adsorbate by finite differences in our DFT code (109 atoms): 1,153 s on 16 vCPUs (Intel Xeon)."]}